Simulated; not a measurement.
{"material": "A free film of θ (C2/m) Al2O3 with (-201) faces, 6 layers of cations thick, at its crystal's own lattice, bare", "series": ["A free film of Al2O3, about 1.5 nm thick, at its crystal's own lattice, bare. What changes is the phase and its face.", "A free film of θ (C2/m) Al2O3 with (-201) faces, at its crystal's own lattice, bare. What changes is the thickness."], "method": "Plane-wave PAW DFT in VASP 6.6.1, with static nuclei and a 600 eV cutoff, on a neutral periodic film of Al12O18 with 14 Å of vacuum and a dipole correction. It was cut from the crystal's r²SCAN+rVV10 structure (indexed on a cell of 11.771, 2.904 and 5.610 Å at 90.0°, 104.0° and 90.0°), with a face of 2.904 × 7.225 Å at 78.4°. Energies are on a 5×1 k-mesh that is shifted off Γ. Levels are on a 4×2 one with Γ, which can miss a band's edge, and so are HSE06's energies, as differences from r²SCAN+rVV10's. One-shot HSE06 is HSE06's energy and levels on r²SCAN+rVV10's orbitals, without self-consistency. There is no vibrational energy, substrate or electrode. The learned potential PET-MAD, with an electrostatic term of ours, relaxed 126 arrangements of a face on 1 cut between the layers of cations, with the inside held, and then 10 whole films. With its steps, r²SCAN+rVV10 relaxed 1 structure. No larger cell was searched, and no other phase unless the film fell into it. Every atom was free, with no symmetry. The other functionals' values are single points on that structure and on its crystal's. By our own marks, a film keeps its phase if at most a twentieth of its middle layers' bonds break, as few are new, and as vectors they lie within 0.35 Å of the crystal's on average. A bond that moves by over 1.2 Å counts as broken.", "known_errors": ["r²SCAN+rVV10's bare surface energies, as means over Wulff shapes, against 17 measured on oxides, nearly all by calorimetry on powders: 28% off on average (our mark is 25%), and 7 are too large in size; the changes between them are 79% off (mark 50%), and 37 of 49 go the right way. This missed our marks. The measurements disagree too: monoclinic ZrO2 has 3.45 J/m² by its heat of solution (Radha et al., 2009), and 1.93 by that of adsorbing water (Drazin and Castro, 2015).", "r²SCAN+rVV10's shifts of the outer atoms, against 18 from diffraction on TiO2, Al2O3, MgO and ZnO: 64% off on average (our mark is 40%), and 12 are too large in size; 16 of 18 have the right sign. This missed our marks.", "The crystals' ionisation energies in HSE06, one-shot or self-consistent, against 9 from photoemission on oxides and GaN: 7% off on average (our mark is 10%), and 3 are too large in size; the changes between them are 71% off (mark 50%), and 24 of 27 go the right way. This missed our marks.", "A search with twice the effort, from another seed, found a lower form, by over 0.02 J/m², in 0 of 40 bare films that keep their phase. The largest gain was 0.00 J/m², or 0% of their mean surface energy.", "The records give the forms so found, but a film with no such start may have missed as much.", "In PBEsol, Quantum ESPRESSO's energies for each area differ from VASP's by 1.1% on average, in 82 of our bare films.", "On average over the 27 of our bare Al2O3 films that had both, one-shot HSE06 differs from self-consistent HSE06 by 0.2% in the energy for each area, +0.06 eV (+0.8%) in the ionisation energy and -0.01 eV (-0.2%) in the gap."], "thickness_at_the_crystal's_density_nm": 1.36, "r²SCAN+rVV10_phase": "Of the 28 bonds that its middle has as cut, it has broken 0, and it has made 0 new. As vectors they lie 0.09 Å from the crystal's. The coordination there is 4.9. So it keeps its phase.", "energies": {"about": "The film's energy over that of its crystal, for the area of its two faces, so it's their mean.", "surface_energy_J_per_m2": {"r²SCAN+rVV10": 1.628, "r²SCAN": 1.421, "PBEsol": 1.29, "LDA": 1.451, "one-shot HSE06": 1.257, "HSE06": 1.254, "spread_as_percent_of_the_main_value": 23}, "the_compound's_usual_phase": "α (corundum, R-3c)", "the_film's_energy_over_that_phase's_crystal_meV_per_cation": {"r²SCAN+rVV10": 424.9, "r²SCAN": 358.3, "PBEsol": 370.4, "LDA": 438.0, "one-shot HSE06": 313.8, "HSE06": 313.0}, "its_own_crystal's_part_of_that_meV_per_cation": {"r²SCAN+rVV10": 76.9, "r²SCAN": 54.6, "PBEsol": 94.7, "LDA": 127.8, "one-shot HSE06": 45.1, "HSE06": 44.9}}, "r²SCAN+rVV10_stress": {"about": "The film's stress beyond its crystal's, as the mean of its two faces. It's positive where a face would shrink, and x is along the cell's first axis.", "surface_stress_N_per_m": {"xx": -4.0, "yy": -1.57, "xy": 0.0}}, "levels_eV": {"the_top's_vacuum_over_the_bottom's": {"r²SCAN+rVV10": 0.0, "r²SCAN": 0.0, "PBEsol": 0.0, "LDA": 0.0, "HSE06": 0.0}, "about_the_edges": "Against the vacuum beside each face. The film's own edges are its last filled and first empty levels, wherever in the film they lie. The crystal's edges are those of the bulk, placed by the mean potential at the middle layers' cations, so they leave out surface states and confinement.", "the_film's_own_edges": {"r²SCAN+rVV10": {"top": {"ionisation_energy": 7.94, "electron_affinity": 2.85}, "bottom": {"ionisation_energy": 7.93, "electron_affinity": 2.85}, "gap": 5.08}, "one-shot HSE06": {"top": {"ionisation_energy": 8.82, "electron_affinity": 2.68}, "bottom": {"ionisation_energy": 8.82, "electron_affinity": 2.68}, "gap": 6.14}, "HSE06": {"top": {"ionisation_energy": 8.78, "electron_affinity": 2.6}, "bottom": {"ionisation_energy": 8.78, "electron_affinity": 2.59}, "gap": 6.19}}, "the_crystal's_edges": {"r²SCAN+rVV10": {"top": {"ionisation_energy": 8.26, "electron_affinity": 2.69}, "bottom": {"ionisation_energy": 8.26, "electron_affinity": 2.69}, "gap": 5.56}, "one-shot HSE06": {"top": {"ionisation_energy": 9.1, "electron_affinity": 2.54}, "bottom": {"ionisation_energy": 9.1, "electron_affinity": 2.53}, "gap": 6.57}, "HSE06": {"top": {"ionisation_energy": 9.05, "electron_affinity": 2.44}, "bottom": {"ionisation_energy": 9.05, "electron_affinity": 2.44}, "gap": 6.61}}}, "r²SCAN+rVV10_structure": {"about": "Coordinations are Hoppe's effective ones, with their weighted bond lengths. An anion's charge is Bader's, with its hydrogens'. A face's anions are those down to 1.2 Å under its outer layer of cations.", "space_group_within_0.05_A": "C2/m", "its_cut_leaves_two_like_faces": true, "the_crystal": {"coordination": 4.9, "bond_A": 1.85, "bader_charge_e": 2.5, "anions": ["4 O on 3 cations at 1.81 Å, -1.66 e", "2 O on 4 cations at 1.93 Å, -1.68 e"]}, "layers_of_cations_from_the_top": {"coordination": [4.5, 4.7, 4.9, 4.9, 4.7, 4.5], "bond_A": [1.829, 1.836, 1.85, 1.85, 1.836, 1.829], "bader_charge_e": [2.49, 2.5, 2.5, 2.5, 2.5, 2.49]}, "each_face's_anions_and_any_foreign_ones_inside": {"top": ["3 O on 3 cations at 1.80 Å, -1.65 e"], "bottom": ["3 O on 3 cations at 1.80 Å, -1.65 e"]}, "cell_A": [[2.904, 0.0, 0.0], [1.452, 7.078, 0.0], [0.0, 0.0, 26.3]], "fractional_positions": {"O": "0.2105 0.5771 0.7337; 0.8717 0.2547 0.7089; 0.5383 0.9216 0.7032; 0.7285 0.5413 0.6517; 0.4096 0.1790 0.6325; 0.0760 0.8461 0.6225; 0.9601 0.0778 0.5429; 0.2891 0.4198 0.5401; 0.6279 0.7422 0.5373; 0.1798 0.6383 0.4627; 0.5187 0.9607 0.4599; 0.8476 0.3027 0.4571; 0.7319 0.5343 0.3775; 0.3983 0.2014 0.3675; 0.0795 0.8391 0.3483; 0.2696 0.4588 0.2968; 0.9362 0.1257 0.2912; 0.5974 0.8032 0.2663", "Al": "0.6576 0.6831 0.7143; 0.3123 0.3736 0.6846; 0.9793 0.0396 0.6725; 0.6358 0.7266 0.6054; 0.4041 0.1898 0.5659; 0.7450 0.5079 0.5008; 0.0627 0.8726 0.4992; 0.4037 0.1906 0.4341; 0.1721 0.6538 0.3947; 0.8286 0.3408 0.3275; 0.4956 0.0068 0.3154; 0.1504 0.6973 0.2857"}}, "run_times": ["a crystal's r²SCAN+rVV10 relaxation in VASP, with steps from PET-MAD (10 atoms): 394 s on 16 vCPUs (Intel Xeon).", "a search of the faces with the learned potential PET-MAD, 2 runs (30 atoms): 176 to 431 s each on 16 vCPUs (AMD EPYC, Intel Xeon).", "a film's r²SCAN+rVV10 relaxation in VASP, with steps from PET-MAD (30 atoms): 512 s on 16 vCPUs (AMD EPYC).", "a film's single points in VASP, in r²SCAN+rVV10, r²SCAN, PBEsol and the LDA, with Bader's charges by critic2 (30 atoms): 308 s on 16 vCPUs (AMD EPYC).", "a film's one-shot HSE06 single point in VASP, after one in r²SCAN+rVV10 (30 atoms): 173 s on 16 vCPUs (AMD EPYC).", "a film's HSE06 single point in VASP, after one in r²SCAN+rVV10 (30 atoms): 733 s on 32 vCPUs (AMD EPYC).", "a crystal's single points in VASP, in r²SCAN+rVV10, r²SCAN, PBEsol and the LDA, with Bader's charges by critic2, 2 runs (10 atoms): 135 to 185 s each on 8 vCPUs (AMD EPYC).", "a crystal's one-shot HSE06 single point in VASP, after one in r²SCAN+rVV10, 3 runs (10 atoms): 79 to 212 s each on 8 vCPUs (AMD EPYC).", "a crystal's HSE06 single point in VASP, after one in r²SCAN+rVV10 (10 atoms): 370 s on 16 vCPUs (AMD EPYC).", "a crystal's single points in VASP, in r²SCAN+rVV10, r²SCAN, PBEsol and the LDA, with Bader's charges by critic2 (10 atoms): 132 s on 16 vCPUs (AMD EPYC).", "a crystal's HSE06 single point in VASP, after one in r²SCAN+rVV10, 2 runs (10 atoms): 512 to 780 s each on 32 vCPUs (AMD EPYC).", "a crystal's r²SCAN+rVV10 relaxation in VASP, with steps from PET-MAD (10 atoms): 409 s on 8 vCPUs (AMD EPYC)."]}